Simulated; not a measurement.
{"formula": "FeAs2O6", "space_group": "C2/m", "property": "phonon spectrum", "method": {"name": "harmonic phonons by finite displacements in r²SCAN+U", "program": "The DFT code for the forces and phonopy 4.13 for the interpolation, with our own scripts for the force constants and sums", "known_error": "In our tests of r²SCAN on magnetic insulators, mostly with a U, the highest optical frequency at Γ, without any longitudinal shift, was typically 1% from the measured one and at worst 35% (17 crystals), and the entropy, which lacks the spins' part, up to 22% too low (4)."}, "notes": ["The force constants are from frozen waves at 6 distinct wavevectors, on a superlattice that is at least 9 Å across.", "The LO–TO splitting is from Born charges and ε∞ found by perturbation theory with PBEsol+U, on the crystal as relaxed in PBEsol+U, with a U of 3.5 eV on Fe, so the longitudinal modes and the highest frequency are less sure than the rest.", "The optical frequencies at Γ are without the shift of the longitudinal modes.", "On a superlattice under 10 Å across the displacements may be off by 5% or more, since it has few of the long waves on which they rest.", "The sums over the modes are given whether or not the crystal survives to each temperature, and leave out anharmonicity, thermal expansion and the spins' part.", "An instability between the calculated wavevectors could be missed, as could a weak one to a uniform strain.", "The Debye temperature is that of a Debye spectrum with the same mean frequency, and can lie far from the usual one, which rests on the sound waves.", "The dispersion's lines are in the reciprocal axes of the conventional cell, and run from Γ up to the wave that doubles the primitive cell. A point with * is interpolated, which is least sure for the lowest branches, and can make a real mode imaginary. At ζ = 0 the longitudinal modes have their shift for that direction. On a superlattice under 10 Å across, a low mode with * can be off by half or more, as one was in our test of HfVGe.", "Wavevectors q are in the reciprocal axes of the conventional cell. After ≡ comes the shortest equivalent one.", "The remaining notes are on the crystal's structure and ground state.", "In our tests on oxides, the gap in r²SCAN with a U missed measured ones by 0.5 eV on average, and was about as often too wide as too narrow.", "r²SCAN+U can choose the wrong magnetic order, or give one to a crystal that really has none.", "With a U, an order of the d orbitals can distort a crystal far more than it really does."], "caution": "Some of these results are doubtful; see the notes after them.", "structure": {"cell": {"a": 4.809, "b": 8.278, "c": 4.603, "beta": 90.14}, "sites": [["Fe", "2a", 0, 0, 0], ["As", "4h", 0, 0.3331, 0.5], ["O", "4i", 0.3658, 0, 0.2795], ["O", "8j", 0.1831, 0.1822, 0.7195]], "relaxed_in": "r²SCAN+U (U = 2.5 eV on Fe)", "starting_structure": "a calculated one, made by putting other elements into a structure from the Materials Project or the Crystallography Open Database and relaxing it with the learned potential PET-OMat"}, "values": {"has_imaginary_modes": false, "highest_frequency_cm-1": 777, "optical_frequencies_at_gamma_cm-1": [189, 191, 194, 195, 308, 317, 353, 372, 372, 417, 419, 438, 535, 541, 542, 547, 609, 615, 627, 640, 702, 731, 734, 744], "highest_longitudinal_frequency_at_gamma_cm-1": 758, "frequencies_at_zone_boundary_cm-1": {"q = (0, 0, 1/2)": [73, 85, 156, 163, 163, 203, 238, 280, 284, 367, 385, 387, 417, 418, 420, 530, 530, 533, 559, 581, 594, 643, 693, 724, 747, 750, 777], "q = (1, 0, 0) ≡ (0, 1, 0)": [113, 141, 146, 165, 169, 192, 285, 293, 299, 312, 348, 374, 384, 433, 465, 507, 544, 551, 611, 615, 633, 645, 690, 731, 734, 744, 745], "q = (1, 0, 1/2) ≡ (0, 1, 1/2)": [117, 137, 167, 178, 179, 216, 266, 284, 301, 333, 335, 357, 363, 444, 485, 521, 525, 594, 611, 611, 632, 650, 665, 689, 725, 737, 763], "q = (1/2, 1/2, 0)": [118, 146, 150, 163, 165, 196, 286, 290, 296, 317, 348, 373, 385, 434, 460, 513, 548, 572, 609, 617, 635, 642, 691, 731, 732, 737, 746], "q = (1/2, 1/2, 1/2)": [118, 136, 167, 177, 180, 213, 270, 285, 297, 335, 339, 358, 362, 442, 487, 524, 530, 583, 587, 614, 643, 649, 668, 686, 724, 740, 762]}, "dispersion_cm-1": {"(ζ, 0, 0)": {"ζ = 0": [0, 0, 0, 191, 194, 195, 199, 308, 317, 353, 372, 417, 419, 429, 438, 535, 541, 547, 609, 615, 627, 640, 702, 726, 731, 734, 744], "ζ = 1/2*": [125, 146, 158, 164, 186, 190, 248, 287, 297, 338, 351, 387, 391, 405, 470, 506, 564, 571, 584, 607, 635, 671, 699, 712, 731, 732, 756], "ζ = 1": [113, 141, 146, 165, 169, 192, 285, 293, 299, 312, 348, 374, 384, 433, 465, 507, 544, 551, 611, 615, 633, 645, 690, 731, 734, 744, 745]}, "(0, ζ, 0)": {"ζ = 0": [0, 0, 0, 189, 194, 195, 202, 308, 317, 353, 372, 417, 419, 427, 438, 535, 541, 542, 608, 615, 627, 640, 702, 731, 732, 734, 744], "ζ = 1/2*": [61, 79, 155, 168, 185, 187, 206, 302, 318, 329, 377, 392, 412, 424, 451, 522, 542, 566, 590, 616, 626, 643, 702, 728, 731, 742, 746], "ζ = 1": [113, 141, 146, 165, 169, 192, 285, 293, 299, 312, 348, 374, 384, 433, 465, 507, 544, 551, 611, 615, 633, 645, 690, 731, 734, 744, 745]}, "(0, 0, ζ)": {"ζ = 0": [0, 0, 0, 189, 191, 194, 245, 308, 317, 356, 372, 372, 417, 419, 438, 535, 541, 543, 547, 609, 615, 627, 702, 731, 734, 744, 758], "ζ = 1/4*": [48, 56, 104, 178, 179, 199, 246, 293, 299, 360, 380, 380, 418, 419, 430, 533, 533, 544, 554, 590, 604, 635, 698, 726, 742, 747, 769], "ζ = 1/2": [73, 85, 156, 163, 163, 203, 238, 280, 284, 367, 385, 387, 417, 418, 420, 530, 530, 533, 559, 581, 594, 643, 693, 724, 747, 750, 777]}}, "density_of_states": {"bin_width_cm-1": 40, "percent_of_modes": [0, 1, 3, 6, 10, 4, 2, 7, 6, 7, 5, 3, 3, 6, 7, 8, 4, 6, 10, 2]}, "mean_frequency_cm-1": 439, "mean_frequency_by_element_cm-1": {"Fe": 182, "As": 321, "O": 521}, "debye_temperature_of_the_mean_frequency_K": 842, "widest_gap_cm-1": 0, "zero_point_energy_meV_per_atom": 81.6, "vibrational_free_energy_meV_per_atom": {"50 K": 82, "100 K": 81, "200 K": 75, "298 K": 63, "600 K": -7, "1000 K": -152}, "vibrational_entropy_J_per_K_mol_atoms": {"50 K": 0.6, "100 K": 2.8, "200 K": 8.8, "298 K": 14.7, "600 K": 28.7, "1000 K": 40.7}, "isochoric_heat_capacity_J_per_K_mol_atoms": {"50 K": 1.6, "100 K": 5.4, "200 K": 12.4, "298 K": 17.1, "600 K": 22.4, "1000 K": 24.0}, "isochoric_specific_heat_at_298_K_J_per_g_K": 0.51, "mean_on_site_force_constant_N_per_m": {"Fe": 122, "As": 600, "O": 285}, "rms_displacement_along_one_axis_at_298_K_Å": {"Fe": 0.073, "As": 0.057, "O": 0.069}, "rms_displacement_along_one_axis_at_0_K_Å": {"Fe": 0.042, "As": 0.032, "O": 0.05}, "rms_displacement_by_axis_at_298_K_Å": {"Fe": {"a": 0.075, "b": 0.074, "c": 0.071}, "As": {"a": 0.052, "b": 0.052, "c": 0.065}, "O": {"a": 0.067, "b": 0.068, "c": 0.073}}}, "ground_state": {"method": "r²SCAN+U", "program": "dft", "energy_above_hull_meV_per_atom": 0, "magnetic_order": "antiferromagnetic"}, "notes_on_the_results": {"notes": ["The zone's boundary is listed only where a wave doubles the cell. The softest mode there has 61% of its kinetic energy on As and 39% on O, and moves the atoms mostly along b.", "The spectrum has no gap wider than 6 cm⁻¹.", "The forces are those of its calculated antiferromagnetic order at 0 K.", "Its d or f orbitals are ordered, and how its modes split depends on which of their states the search found.", "The remaining notes are on the crystal's structure and ground state.", "The crystal's structure is within 0.1 Å of space group P-31m.", "The crystal's relaxation began in space group P-31m with 9 atoms in the primitive cell, and didn't keep that symmetry.", "Learned potentials relaxed some other structures of this formula and put them higher, and DFT didn't calculate them, so one may still be lower."]}, "run_times": {"this_property": ["r²SCAN+U single point, 74 runs (spin-polarised): from 14 s (18 atoms, 128 k-points) to 72 s (36 atoms, 64 k-points) on 16 vCPUs (AMD EPYC), summing to 58 min.", "PBEsol+U single point, 4 runs (18 atoms, spin-polarised): from 8 s (32 k-points, light settings) to 15 s (60 k-points) on 4 vCPUs (AMD EPYC), summing to 44 s.", "PBEsol+U search for the lowest filling of the orbitals, 2 runs (18 atoms, 18 k-points, spin-polarised, light settings): 6 to 20 s each on 4 vCPUs (AMD EPYC).", "PBEsol+U relaxation, 2 runs (18 atoms, spin-polarised): 14 s (192 k-points, 2 steps) and 16 s (60 k-points, 7 steps) on 16 vCPUs (AMD EPYC).", "PBEsol+U single point with band energies, 2 runs (18 atoms, 192 k-points, spin-polarised): 11 s (bands at 10 k-points) and 17 s (bands at 120 k-points) on 16 vCPUs (AMD EPYC).", "PBEsol+U DFPT permittivity and Born charges with their ground state (18 atoms, 108 k-points, further k-points of its own for the field's response, spin-polarised): 74 s on 16 vCPUs (AMD EPYC).", "phonopy, phonon spectrum and thermal properties from given force constants (9 atoms): 4 s on 4 vCPUs (AMD EPYC).", "phonopy, phonon density of states from given force constants (9 atoms): 3 s on 4 vCPUs (AMD EPYC).", "phonopy, phonon dispersion from given force constants (9 atoms): 2 s on 4 vCPUs (AMD EPYC).", "Together these used 16 vCPU-hours."]}}